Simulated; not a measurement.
{"formula": "Sc3CoIn3Sn2", "space_group": "P-62m", "property": "magnetic moments under pressure", "method": {"name": "r²SCAN, from cells of slightly less and more volume with the shape and atoms relaxed, at 0 K", "program": "dft", "known_error": "In our tests of r²SCAN on three strongly magnetic metals, the net moment's fall with pressure was within 12% of the measured one in two of them, but three times too small in YFe₂, and in 29 crystals whose d ln m/d ln V was 1 or more, another meta-GGA found no magnetic order in half, and typically differed by a factor of two in the rest."}, "notes": ["The values leave out spin–orbit coupling.", "The remaining notes are on the crystal's structure and ground state.", "r²SCAN puts the magnetic metals Cr, Fe and Co too low in energy beside many of their compounds, so one that has been made can seem unstable, most of all where that element is among its competing phases."], "caution": "The crystal's structure or ground state is in some doubt; see the notes after the results.", "structure": {"cell": {"a": 7.362, "c": 4.123}, "sites": [["Sc", "3f", 0.3761, 0, 0], ["Co", "1a", 0, 0, 0], ["In", "3g", 0.7637, 0, 0.5], ["Sn", "2d", "1/3", "2/3", 0.5]], "relaxed_in": "r²SCAN", "starting_structure": "a guess, made by putting other elements into a known structure and scaling its cell"}, "values": {"log_moment_slope_with_log_volume": 3.59, "hydrostatic_bulk_modulus_GPa": 74.4}, "ground_state": {"method": "r²SCAN", "program": "dft", "energy_above_hull_meV_per_atom": 55, "magnetic_order": "antiferromagnetic"}, "notes_on_the_results": {"notes": ["With 2% less and more volume (steps of 0.02 in ln V), and the shape and atoms relaxed, in the same magnetic order, the pressure changes by +1.56 and −1.42 GPa, which is a bulk modulus of 74.4 GPa. Each 1% of volume changes a by 0.32% and c by 0.37%.", "The integral of the spin density's size, which is 0.19 μB per atom, changes by −7.58% when squeezed and by +6.78% when stretched, so d ln m/d ln V is 3.59.", "The remaining notes are on the crystal's structure and ground state.", "Only some starts reach its moments, and DFT often gives such a metal moments that the real one lacks, so this one's may not be real."]}, "run_times": {"this_property": ["r²SCAN relaxation in a fixed cell, 5 runs (18 atoms, 294 k-points, spin-polarised): from 27 s (1 step) to 96 s (3 steps) on 16 vCPUs (AMD EPYC), summing to 4.8 min."]}}